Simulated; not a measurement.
{"formula": "Ba2CuTi2F14", "space_group": "C2/c", "property": "band gap", "method": {"name": "HSE06, without phonons or spin–orbit coupling", "program": "dft", "known_error": "In our tests on 44 magnetic insulators of 3d metals, HSE06 missed the measured gap, mostly an edge of absorption, by 0.7 eV on average, and was usually too wide."}, "notes": ["Excitations within a partly filled d shell can absorb light far below this gap.", "Coordinates of k are in the reciprocal axes of the conventional cell.", "The remaining notes are on the crystal's structure and ground state.", "r²SCAN can choose the wrong magnetic order, or give one to a crystal that really has none."], "caution": "The crystal's structure or ground state is in some doubt; see the notes after the results.", "values": {"band_gap_eV": 5.08, "gap_type": "direct", "valence_top_at": "zone-boundary point k = (0.5, 0.5, 0)", "conduction_bottom_at": "zone-boundary point k = (0.5, 0.5, 0)", "least_direct_gap_eV": 5.08, "sizes_of_the_largest_moments_within_atomic_spheres_μB": {"Cu": 0.8}}, "structure": {"cell": {"a": 14.076, "b": 5.208, "c": 15.051, "beta": 92.45}, "sites": [["Ba", "8f", 0.1836, 0.4498, 0.1166], ["Cu", "4a", 0, 0, 0], ["Ti", "8f", 0.1189, 0.4868, 0.3706], ["F", "8f", -0.0041, 0.4464, 0.8395], ["F", "8f", 0.0693, 0.0592, 0.1031], ["F", "8f", 0.0772, 0.3215, 0.4771], ["F", "8f", 0.1372, 0.1983, 0.306], ["F", "8f", 0.1302, 0.2076, 0.941], ["F", "8f", 0.178, 0.3284, 0.7816], ["F", "8f", 0.2424, 0.4292, 0.4264]], "relaxed_in": "r²SCAN", "starting_structure": "a calculated one from the Materials Project"}, "ground_state": {"method": "r²SCAN", "program": "dft", "energy_above_hull_meV_per_atom": 55, "band_gap_eV": 1.96, "magnetic_order": "ferromagnetic", "kind_of_order_is_decided_in_this_method": false}, "notes_on_the_results": {"notes": ["Both edges belong to the minority spin.", "The remaining notes are on the crystal's structure and ground state.", "The magnetic order is undecided, since the lowest states are too close to rank with confidence."]}, "run_times": {"this_property": ["HSE06 single point with band energies (38 atoms, 12 k-points, bands at 3 k-points, spin-polarised): 97 s on 16 vCPUs (AMD EPYC)."]}}